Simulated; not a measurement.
{"material": "amorphous Si₀.₈Ga₀.₂O₁.₉ on GaN", "family": "amorphous insulators on GaN and silicon carbide", "design": {"channel": "GaN", "host": "Si", "guest": "Ga", "share": 0.2, "nitrogen": 0}, "what": "one periodic stack of amorphous Si₀.₈Ga₀.₂O₁.₉ and GaN(0001), with two interfaces", "formula": "Ga128H18N120O85Si32", "method": "Quenched from the melt with the learned potential PET-MAD, and partly relaxed in r²SCAN with the channel's inner planes held. The barriers use this stack's line-up, HSE06 edges for the channel, and dielectric-dependent PBE0 edges for the vibrating glass. The channel is two mirrored halves, whose backs are capped with hydrogen and face each other across a gap.", "check_against_measurements": {"summary": "Barriers for holes were compared with 18 photoemission values from three groups, mostly of simple oxides on GaN. A change of insulator within one group's values was 0.63 eV off, against 1.03 eV for predicting no change, but among the metal oxides alone it was hardly better than predicting no change. Barriers for electrons failed the same check (1.6 eV off, no better than no change), and oxynitrides, the interface's own dipole and the other properties are unchecked.", "properties": {"barrier for holes": {"bar": "missed, with an error in a change of 0.63 eV, where 0.5 was allowed and predicting no change gives 1.03", "least_change_taken_as_resolved": "0.65 eV"}}, "failed": {"barrier for electrons": "an error in a change of 1.63 eV, against a bar of 0.50 and 1.60 for predicting no change"}}, "known_limit": "Against 12 measured cases on GaN and SiC, ten of this method's conduction edges were within about 0.8 eV, as often high as low. MgO's was about 3 eV too low, and that of an oxide of Al and Ti 1.5 eV too high. So a change in the barrier for electrons between insulators was no better than predicting none.", "caveats": ["By our own rule, a cell is partly crystallised if its cations' strongest Bragg peak is over half a perfect crystal's. Glassy ones have 0.15 to 0.4 of it, and some lie between.", "The hybrid's gaps of these glasses can miss those of real films by about 2 eV either way. Silica's is 9.9 eV against a measured 8.9 (Afanas'ev and Stesmans, 2000), and MgO's barriers on GaN are 2.3 eV for holes and 0.1 for electrons, against a measured 1.2 and 2.8 (Supardan and colleagues, 2019)."], "against_photoemission": "This very pair wasn't compared. In the check's SiO₂ on GaN, the barrier for holes is within 0.1 eV of the median of 2 series of measurements (whose values span 1.2 eV). This design may miss by another amount.", "quench_ps": 13.8, "partly_crystallised": false, "strongest_bragg_peak_of_the_cations": 0.224, "barriers_ev": {"electrons": 3.486, "holes": 1.578}, "r2scan_gap_at_one_k_point_ev": 2.197, "largest_force_left_ev_angstrom": 0.05, "structure_from_learned_potential": {"lattice_angstrom": [[9.567, 5.524, 0.0], [-9.567, 5.524, 0.0], [0.0, 0.0, 46.809]], "sites_fractional": [["Ga", 0.0001, 0.4973, 0.5989], ["Ga", 0.1708, 0.8345, 0.5959], ["Ga", 0.001, 0.9944, 0.5953], ["Ga", 0.1676, 0.3352, 0.6006], ["Ga", 0.3319, 0.6624, 0.6016], ["Ga", 0.3392, 0.1687, 0.5982], ["Ga", 0.5102, 0.4993, 0.6001], ["Ga", 0.6729, 0.8342, 0.6014], ["Ga", 0.4996, 0.9945, 0.6024], ["Ga", 0.6647, 0.3238, 0.5991], ["Ga", 0.8325, 0.6624, 0.5957], ["Ga", 0.8404, 0.1613, 0.6], ["N", 0.168, 0.6628, 0.5859], ["N", 0.3402, 0.0012, 0.5853], ["N", 0.1684, 0.1677, 0.5868], ["N", 0.3405, 0.5007, 0.5872], ["N", 0.4997, 0.828, 0.5885], ["N", 0.5069, 0.3345, 0.5841], ["N", 0.6703, 0.6708, 0.5849], ["N", 0.8344, 0.9954, 0.584], ["N", 0.6681, 0.1566, 0.587], ["N", 0.8323, 0.4928, 0.5856], ["N", 0.0014, 0.8291, 0.5827], ["N", 0.0006, 0.3325, 0.5857], ["Ga", 0.167, 0.6654, 0.5438], ["Ga", 0.3356, 0.001, 0.5438], ["Ga", 0.1675, 0.1678, 0.5441], ["Ga", 0.3351, 0.5007, 0.5449], ["Ga", 0.5001, 0.8327, 0.5453], ["Ga", 0.5016, 0.3345, 0.5434], ["Ga", 0.6666, 0.6679, 0.5437], ["Ga", 0.8322, 0.999, 0.5433], ["Ga", 0.6666, 0.1646, 0.5448], ["Ga", 0.833, 0.4982, 0.5436], ["Ga", 0.9999, 0.8327, 0.5422], ["Ga", 0.9997, 0.3327, 0.5441], ["N", 0.0, 0.5, 0.5302], ["N", 0.1667, 0.8333, 0.5302], ["N", 0.0, 0.0, 0.5302], ["N", 0.1667, 0.3333, 0.5302], ["N", 0.3333, 0.6667, 0.5302], ["N", 0.3333, 0.1667, 0.5302], ["N", 0.5, 0.5, 0.5302], ["N", 0.6667, 0.8333, 0.5302], ["N", 0.5, 0.0, 0.5302], ["N", 0.6667, 0.3333, 0.5302], ["N", 0.8333, 0.6667, 0.5302], ["N", 0.8333, 0.1667, 0.5302], ["Ga", 0.0, 0.5, 0.4884], ["Ga", 0.1667, 0.8333, 0.4884], ["Ga", 0.0, 0.0, 0.4884], ["Ga", 0.1667, 0.3333, 0.4884], ["Ga", 0.3333, 0.6667, 0.4884], ["Ga", 0.3333, 0.1667, 0.4884], ["Ga", 0.5, 0.5, 0.4884], ["Ga", 0.6667, 0.8333, 0.4884], ["Ga", 0.5, 0.0, 0.4884], ["Ga", 0.6667, 0.3333, 0.4884], ["Ga", 0.8333, 0.6667, 0.4884], ["Ga", 0.8333, 0.1667, 0.4884], ["N", 0.1667, 0.6667, 0.4748], ["N", 0.3333, 1.0, 0.4748], ["N", 0.1667, 0.1667, 0.4748], ["N", 0.3333, 0.5, 0.4748], ["N", 0.5, 0.8333, 0.4748], ["N", 0.5, 0.3333, 0.4748], ["N", 0.6667, 0.6667, 0.4748], ["N", 0.8333, 1.0, 0.4748], ["N", 0.6667, 0.1667, 0.4748], ["N", 0.8333, 0.5, 0.4748], ["N", 0.0, 0.8333, 0.4748], ["N", 1.0, 0.3333, 0.4748], ["Ga", 0.1667, 0.6667, 0.433], ["Ga", 0.3333, 1.0, 0.433], ["Ga", 0.1667, 0.1667, 0.433], ["Ga", 0.3333, 0.5, 0.433], ["Ga", 0.5, 0.8333, 0.433], ["Ga", 0.5, 0.3333, 0.433], ["Ga", 0.6667, 0.6667, 0.433], ["Ga", 0.8333, 1.0, 0.433], ["Ga", 0.6667, 0.1667, 0.433], ["Ga", 0.8333, 0.5, 0.433], ["Ga", 0.0, 0.8333, 0.433], ["Ga", 1.0, 0.3333, 0.433], ["N", 0.0, 0.5, 0.4193], ["N", 0.1667, 0.8333, 0.4193], ["N", 0.0, 0.0, 0.4193], ["N", 0.1667, 0.3333, 0.4193], ["N", 0.3333, 0.6667, 0.4193], ["N", 0.3333, 0.1667, 0.4193], ["N", 0.5, 0.5, 0.4193], ["N", 0.6667, 0.8333, 0.4193], ["N", 0.5, 0.0, 0.4193], ["N", 0.6667, 0.3333, 0.4193], ["N", 0.8333, 0.6667, 0.4193], ["N", 0.8333, 0.1667, 0.4193], ["Ga", 0.0, 0.5, 0.3775], ["Ga", 0.1667, 0.8333, 0.3775], ["Ga", 0.0, 0.0, 0.3775], ["Ga", 0.1667, 0.3333, 0.3775], ["Ga", 0.3333, 0.6667, 0.3775], ["Ga", 0.3333, 0.1667, 0.3775], ["Ga", 0.5, 0.5, 0.3775], ["Ga", 0.6667, 0.8333, 0.3775], ["Ga", 0.5, 0.0, 0.3775], ["Ga", 0.6667, 0.3333, 0.3775], ["Ga", 0.8333, 0.6667, 0.3775], ["Ga", 0.8333, 0.1667, 0.3775], ["N", 0.1667, 0.6667, 0.3638], ["N", 0.3333, 1.0, 0.3638], ["N", 0.1667, 0.1667, 0.3638], ["N", 0.3333, 0.5, 0.3638], ["N", 0.5, 0.8333, 0.3638], ["N", 0.5, 0.3333, 0.3638], ["N", 0.6667, 0.6667, 0.3638], ["N", 0.8333, 1.0, 0.3638], ["N", 0.6667, 0.1667, 0.3638], ["N", 0.8333, 0.5, 0.3638], ["N", 0.0, 0.8333, 0.3638], ["N", 1.0, 0.3333, 0.3638], ["H", 0.3333, 1.0, 0.342], ["H", 0.1667, 0.1667, 0.342], ["H", 0.3333, 0.5, 0.342], ["H", 0.5, 0.8333, 0.342], ["H", 0.6667, 0.6667, 0.342], ["H", 0.6667, 0.1667, 0.342], ["H", 0.8333, 0.5, 0.342], ["H", 0.0, 0.8333, 0.342], ["H", 1.0, 0.3333, 0.342], ["Ga", 0.9968, 0.5046, 0.0004], ["Ga", 0.1642, 0.837, 0.0013], ["Ga", 0.9922, 0.9928, 0.0018], ["Ga", 0.1541, 0.3249, 0.9991], ["Ga", 0.3268, 0.6635, 0.9965], ["Ga", 0.3287, 0.1747, 0.9967], ["Ga", 0.5038, 0.505, 0.9975], ["Ga", 0.6652, 0.8355, 0.001], ["Ga", 0.4967, 0.999, 0.0068], ["Ga", 0.6628, 0.3372, 0.0006], ["Ga", 0.8328, 0.665, 0.0013], ["Ga", 0.8292, 0.1678, 0.0027], ["N", 0.1662, 0.6694, 0.0129], ["N", 0.3339, 0.0089, 0.0128], ["N", 0.1596, 0.1626, 0.0129], ["N", 0.3275, 0.4951, 0.0104], ["N", 0.493, 0.829, 0.0134], ["N", 0.4958, 0.3352, 0.0127], ["N", 0.6675, 0.6708, 0.0142], ["N", 0.8323, 0.0038, 0.0149], ["N", 0.6617, 0.1673, 0.0147], ["N", 0.8293, 0.4981, 0.0154], ["N", 0.9976, 0.8334, 0.0162], ["N", 0.9985, 0.3355, 0.0143], ["Ga", 0.1669, 0.6668, 0.0549], ["Ga", 0.3318, 0.0018, 0.0557], ["Ga", 0.1661, 0.1662, 0.055], ["Ga", 0.3331, 0.4994, 0.0539], ["Ga", 0.4988, 0.8307, 0.0559], ["Ga", 0.4993, 0.3339, 0.0546], ["Ga", 0.6671, 0.6667, 0.0554], ["Ga", 0.8337, 0.0002, 0.0562], ["Ga", 0.6673, 0.1684, 0.0566], ["Ga", 0.8333, 0.5002, 0.0561], ["Ga", 0.9992, 0.833, 0.0565], ["Ga", 0.001, 0.3343, 0.0557], ["N", 0.0, 0.5, 0.0692], ["N", 0.1667, 0.8333, 0.0692], ["N", 0.0, 0.0, 0.0692], ["N", 0.1667, 0.3333, 0.0692], ["N", 0.3333, 0.6667, 0.0692], ["N", 0.3333, 0.1667, 0.0692], ["N", 0.5, 0.5, 0.0692], ["N", 0.6667, 0.8333, 0.0692], ["N", 0.5, 0.0, 0.0692], ["N", 0.6667, 0.3333, 0.0692], ["N", 0.8333, 0.6667, 0.0692], ["N", 0.8333, 0.1667, 0.0692], ["Ga", 0.0, 0.5, 0.111], ["Ga", 0.1667, 0.8333, 0.111], ["Ga", 0.0, 0.0, 0.111], ["Ga", 0.1667, 0.3333, 0.111], ["Ga", 0.3333, 0.6667, 0.111], ["Ga", 0.3333, 0.1667, 0.111], ["Ga", 0.5, 0.5, 0.111], ["Ga", 0.6667, 0.8333, 0.111], ["Ga", 0.5, 0.0, 0.111], ["Ga", 0.6667, 0.3333, 0.111], ["Ga", 0.8333, 0.6667, 0.111], ["Ga", 0.8333, 0.1667, 0.111], ["N", 0.1667, 0.6667, 0.1246], ["N", 0.3333, 1.0, 0.1246], ["N", 0.1667, 0.1667, 0.1246], ["N", 0.3333, 0.5, 0.1246], ["N", 0.5, 0.8333, 0.1246], ["N", 0.5, 0.3333, 0.1246], ["N", 0.6667, 0.6667, 0.1246], ["N", 0.8333, 1.0, 0.1246], ["N", 0.6667, 0.1667, 0.1246], ["N", 0.8333, 0.5, 0.1246], ["N", 0.0, 0.8333, 0.1246], ["N", 1.0, 0.3333, 0.1246], ["Ga", 0.1667, 0.6667, 0.1665], ["Ga", 0.3333, 1.0, 0.1665], ["Ga", 0.1667, 0.1667, 0.1665], ["Ga", 0.3333, 0.5, 0.1665], ["Ga", 0.5, 0.8333, 0.1665], ["Ga", 0.5, 0.3333, 0.1665], ["Ga", 0.6667, 0.6667, 0.1665], ["Ga", 0.8333, 1.0, 0.1665], ["Ga", 0.6667, 0.1667, 0.1665], ["Ga", 0.8333, 0.5, 0.1665], ["Ga", 0.0, 0.8333, 0.1665], ["Ga", 1.0, 0.3333, 0.1665], ["N", 0.0, 0.5, 0.1801], ["N", 0.1667, 0.8333, 0.1801], ["N", 0.0, 0.0, 0.1801], ["N", 0.1667, 0.3333, 0.1801], ["N", 0.3333, 0.6667, 0.1801], ["N", 0.3333, 0.1667, 0.1801], ["N", 0.5, 0.5, 0.1801], ["N", 0.6667, 0.8333, 0.1801], ["N", 0.5, 0.0, 0.1801], ["N", 0.6667, 0.3333, 0.1801], ["N", 0.8333, 0.6667, 0.1801], ["N", 0.8333, 0.1667, 0.1801], ["Ga", 0.0, 0.5, 0.2219], ["Ga", 0.1667, 0.8333, 0.2219], ["Ga", 0.0, 0.0, 0.2219], ["Ga", 0.1667, 0.3333, 0.2219], ["Ga", 0.3333, 0.6667, 0.2219], ["Ga", 0.3333, 0.1667, 0.2219], ["Ga", 0.5, 0.5, 0.2219], ["Ga", 0.6667, 0.8333, 0.2219], ["Ga", 0.5, 0.0, 0.2219], ["Ga", 0.6667, 0.3333, 0.2219], ["Ga", 0.8333, 0.6667, 0.2219], ["Ga", 0.8333, 0.1667, 0.2219], ["N", 0.1667, 0.6667, 0.2356], ["N", 0.3333, 1.0, 0.2356], ["N", 0.1667, 0.1667, 0.2356], ["N", 0.3333, 0.5, 0.2356], ["N", 0.5, 0.8333, 0.2356], ["N", 0.5, 0.3333, 0.2356], ["N", 0.6667, 0.6667, 0.2356], ["N", 0.8333, 1.0, 0.2356], ["N", 0.6667, 0.1667, 0.2356], ["N", 0.8333, 0.5, 0.2356], ["N", 0.0, 0.8333, 0.2356], ["N", 1.0, 0.3333, 0.2356], ["H", 0.3333, 1.0, 0.2574], ["H", 0.1667, 0.1667, 0.2574], ["H", 0.3333, 0.5, 0.2574], ["H", 0.5, 0.8333, 0.2574], ["H", 0.6667, 0.6667, 0.2574], ["H", 0.6667, 0.1667, 0.2574], ["H", 0.8333, 0.5, 0.2574], ["H", 0.0, 0.8333, 0.2574], ["H", 1.0, 0.3333, 0.2574], ["O", 0.4947, 0.8837, 0.8115], ["O", 0.1577, 0.855, 0.634], ["O", 0.7762, 0.6324, 0.8102], ["O", 0.8043, 0.1822, 0.8725], ["O", 0.2717, 0.8821, 0.6875], ["Si", 0.7735, 0.9644, 0.7484], ["O", 0.2246, 0.9212, 0.7644], ["O", 0.2742, 0.6334, 0.9011], ["O", 0.6655, 0.2676, 0.732], ["Si", 0.021, 0.9835, 0.8469], ["Si", 0.2382, 0.2833, 0.9388], ["Si", 0.7651, 0.2129, 0.7191], ["O", 0.645, 0.7684, 0.8266], ["O", 0.5031, 0.0465, 0.8545], ["Si", 0.1325, 0.8553, 0.703], ["O", 0.4321, 0.39, 0.6775], ["Si", 0.1571, 0.399, 0.8394], ["Ga", 0.8303, 0.486, 0.6538], ["Si", 0.132, 0.7522, 0.7609], ["O", 0.3954, 0.2134, 0.6342], ["O", 0.4635, 0.7791, 0.6955], ["Si", 0.8001, 0.9013, 0.9422], ["O", 0.9768, 0.4723, 0.962], ["O", 0.6016, 0.4992, 0.9087], ["O", 0.7087, 0.8726, 0.6403], ["O", 0.4854, 0.1628, 0.7747], ["O", 0.6823, 0.8888, 0.7766], ["Si", 0.083, 0.0945, 0.6958], ["O", 0.686, 0.894, 0.9643], ["Si", 0.0866, 0.372, 0.7152], ["O", 0.7398, 0.6362, 0.755], ["O", 0.9813, 0.6731, 0.7772], ["O", 0.1779, 0.3928, 0.6373], ["O", 0.7066, 0.8601, 0.7217], ["O", 0.9142, 0.0249, 0.862], ["Si", 0.1562, 0.5052, 0.6542], ["O", 0.2993, 0.4465, 0.9333], ["O", 0.4959, 0.9857, 0.643], ["O", 0.8839, 0.6616, 0.6342], ["O", 0.5902, 0.1588, 0.9072], ["O", 0.259, 0.9621, 0.8939], ["O", 0.1776, 0.113, 0.8529], ["Si", 0.1013, 0.8387, 0.8893], ["O", 0.4986, 0.6165, 0.735], ["Si", 0.6051, 0.6127, 0.9296], ["Ga", 0.5977, 0.4302, 0.874], ["Si", 0.6251, 0.616, 0.8186], ["O", 0.0064, 0.4992, 0.6422], ["O", 0.7648, 0.1029, 0.7418], ["O", 0.9241, 0.0127, 0.6823], ["O", 0.0928, 0.7366, 0.7272], ["O", 0.7144, 0.489, 0.6799], ["Si", 0.4059, 0.9225, 0.8334], ["O", 0.7357, 0.4181, 0.778], ["O", 0.1291, 0.5133, 0.8547], ["O", 0.1216, 0.9919, 0.7143], ["Si", 0.3683, 0.2277, 0.6675], ["Si", 0.2622, 0.239, 0.8747], ["O", 0.7584, 0.0478, 0.8226], ["O", 0.8973, 0.6743, 0.9651], ["O", 0.4188, 0.2571, 0.8772], ["O", 0.229, 0.4514, 0.8086], ["Si", 0.5998, 0.307, 0.7585], ["O", 0.0962, 0.2312, 0.7109], ["O", 0.8553, 0.3181, 0.9181], ["O", 0.758, 0.755, 0.928], ["Si", 0.8672, 0.1286, 0.8479], ["Si", 0.3246, 0.056, 0.7847], ["Ga", 0.0565, 0.0387, 0.7808], ["Si", 0.8619, 0.9929, 0.6503], ["O", 0.9467, 0.9326, 0.9619], ["O", 0.8168, 0.2015, 0.9641], ["O", 0.2231, 0.6885, 0.7733], ["O", 0.6127, 0.6576, 0.6843], ["O", 0.7141, 0.1507, 0.6875], ["O", 0.3209, 0.237, 0.9602], ["O", 0.1707, 0.4364, 0.744], ["Si", 0.8269, 0.3514, 0.9517], ["O", 0.9673, 0.9332, 0.6351], ["O", 0.0908, 0.2488, 0.9569], ["O", 0.5925, 0.5303, 0.6349], ["O", 0.9823, 0.954, 0.8137], ["O", 0.3198, 0.9791, 0.8146], ["O", 0.0141, 0.83, 0.9175], ["Si", 0.5662, 0.7304, 0.7085], ["O", 0.0861, 0.687, 0.8848], ["O", 0.509, 0.6802, 0.9203], ["O", 0.565, 0.5528, 0.9617], ["O", 0.4563, 0.17, 0.6841], ["Ga", 0.5892, 0.1589, 0.6641], ["O", 0.2411, 0.1424, 0.7843], ["Si", 0.3473, 0.6112, 0.9287], ["O", 0.3197, 0.671, 0.958], ["Ga", 0.2088, 0.5234, 0.7768], ["O", 0.3064, 0.781, 0.8515], ["O", 0.9017, 0.1399, 0.6355], ["O", 0.8552, 0.029, 0.9202], ["Ga", 0.4339, 0.0919, 0.8851], ["O", 0.9268, 0.3408, 0.717], ["O", 0.7071, 0.3108, 0.6375], ["Si", 0.8137, 0.59, 0.7798], ["Si", 0.2041, 0.6561, 0.8729], ["O", 0.5614, 0.5108, 0.8446], ["O", 0.9361, 0.01, 0.7534], ["O", 0.1971, 0.2081, 0.9076], ["Si", 0.7335, 0.2556, 0.8902], ["O", 0.1521, 0.4829, 0.6881], ["O", 0.0161, 0.8529, 0.8627], ["O", 0.1616, 0.8883, 0.9646], ["O", 0.6885, 0.3478, 0.9618], ["Ga", 0.3831, 0.8332, 0.6688], ["Si", 0.0085, 0.813, 0.6467], ["Si", 0.588, 0.5163, 0.6694], ["O", 0.1991, 0.1471, 0.6707], ["Ga", 0.9292, 0.1974, 0.9348], ["O", 0.7296, 0.3777, 0.8729], ["Si", 0.6463, 0.8967, 0.8096], ["Si", 0.5676, 0.5524, 0.7562], ["O", 0.5194, 0.3902, 0.7486], ["Si", 0.0074, 0.8211, 0.9511], ["O", 0.2879, 0.6638, 0.6435], ["O", 0.0061, 0.2598, 0.8342], ["O", 0.5268, 0.5613, 0.7894], ["O", 0.2555, 0.3708, 0.8615], ["O", 0.0008, 0.7878, 0.6802]]}, "structure_after_r2scan": {"lattice_angstrom": [[9.567, 5.524, 0.0], [-9.567, 5.524, 0.0], [0.0, 0.0, 46.809]], "sites_fractional": [["Ga", 0.9987, 0.4971, 0.5992], ["Ga", 0.169, 0.8344, 0.5966], ["Ga", 0.9993, 0.9946, 0.5956], ["Ga", 0.1664, 0.3354, 0.6007], ["Ga", 0.3301, 0.6623, 0.6021], ["Ga", 0.3373, 0.1689, 0.5982], ["Ga", 0.5088, 0.4988, 0.6004], ["Ga", 0.6715, 0.8344, 0.6015], ["Ga", 0.4978, 0.9941, 0.6027], ["Ga", 0.6632, 0.3234, 0.5992], ["Ga", 0.8313, 0.6626, 0.596], ["Ga", 0.8392, 0.1616, 0.6], ["N", 0.1667, 0.6631, 0.5861], ["N", 0.3384, 0.001, 0.5856], ["N", 0.1665, 0.1676, 0.5868], ["N", 0.3394, 0.5009, 0.5874], ["N", 0.4982, 0.8279, 0.5887], ["N", 0.5058, 0.3344, 0.5842], ["N", 0.6693, 0.6706, 0.5851], ["N", 0.8335, 0.9957, 0.584], ["N", 0.6666, 0.1564, 0.5871], ["N", 0.8313, 0.4931, 0.5857], ["N", 0.0002, 0.8295, 0.583], ["N", 0.9996, 0.3328, 0.5856], ["Ga", 0.1669, 0.6656, 0.5441], ["Ga", 0.3354, 0.0009, 0.544], ["Ga", 0.1671, 0.1679, 0.5442], ["Ga", 0.335, 0.5008, 0.5451], ["Ga", 0.4998, 0.8327, 0.5455], ["Ga", 0.5016, 0.3346, 0.5435], ["Ga", 0.6665, 0.6679, 0.5439], ["Ga", 0.8323, 0.9991, 0.5434], ["Ga", 0.6663, 0.1644, 0.5449], ["Ga", 0.8329, 0.4983, 0.5438], ["Ga", 0.9999, 0.8328, 0.5424], ["Ga", 0.9997, 0.3328, 0.5442], ["N", 0.0, 0.5, 0.5302], ["N", 0.1667, 0.8333, 0.5302], ["N", 0.0, 0.0, 0.5302], ["N", 0.1667, 0.3333, 0.5302], ["N", 0.3333, 0.6667, 0.5302], ["N", 0.3333, 0.1667, 0.5302], ["N", 0.5, 0.5, 0.5302], ["N", 0.6667, 0.8333, 0.5302], ["N", 0.5, 0.0, 0.5302], ["N", 0.6667, 0.3333, 0.5302], ["N", 0.8333, 0.6667, 0.5302], ["N", 0.8333, 0.1667, 0.5302], ["Ga", 0.0, 0.5, 0.4884], ["Ga", 0.1667, 0.8333, 0.4884], ["Ga", 0.0, 0.0, 0.4884], ["Ga", 0.1667, 0.3333, 0.4884], ["Ga", 0.3333, 0.6667, 0.4884], ["Ga", 0.3333, 0.1667, 0.4884], ["Ga", 0.5, 0.5, 0.4884], ["Ga", 0.6667, 0.8333, 0.4884], ["Ga", 0.5, 0.0, 0.4884], ["Ga", 0.6667, 0.3333, 0.4884], ["Ga", 0.8333, 0.6667, 0.4884], ["Ga", 0.8333, 0.1667, 0.4884], ["N", 0.1667, 0.6667, 0.4748], ["N", 0.3333, 1.0, 0.4748], ["N", 0.1667, 0.1667, 0.4748], ["N", 0.3333, 0.5, 0.4748], ["N", 0.5, 0.8333, 0.4748], ["N", 0.5, 0.3333, 0.4748], ["N", 0.6667, 0.6667, 0.4748], ["N", 0.8333, 1.0, 0.4748], ["N", 0.6667, 0.1667, 0.4748], ["N", 0.8333, 0.5, 0.4748], ["N", 0.0, 0.8333, 0.4748], ["N", 1.0, 0.3333, 0.4748], ["Ga", 0.1667, 0.6667, 0.433], ["Ga", 0.3333, 1.0, 0.433], ["Ga", 0.1667, 0.1667, 0.433], ["Ga", 0.3333, 0.5, 0.433], ["Ga", 0.5, 0.8333, 0.433], ["Ga", 0.5, 0.3333, 0.433], ["Ga", 0.6667, 0.6667, 0.433], ["Ga", 0.8333, 1.0, 0.433], ["Ga", 0.6667, 0.1667, 0.433], ["Ga", 0.8333, 0.5, 0.433], ["Ga", 0.0, 0.8333, 0.433], ["Ga", 1.0, 0.3333, 0.433], ["N", 0.0, 0.5, 0.4193], ["N", 0.1667, 0.8333, 0.4193], ["N", 0.0, 0.0, 0.4193], ["N", 0.1667, 0.3333, 0.4193], ["N", 0.3333, 0.6667, 0.4193], ["N", 0.3333, 0.1667, 0.4193], ["N", 0.5, 0.5, 0.4193], ["N", 0.6667, 0.8333, 0.4193], ["N", 0.5, 0.0, 0.4193], ["N", 0.6667, 0.3333, 0.4193], ["N", 0.8333, 0.6667, 0.4193], ["N", 0.8333, 0.1667, 0.4193], ["Ga", 0.0, 0.5, 0.3775], ["Ga", 0.1667, 0.8333, 0.3775], ["Ga", 0.0, 0.0, 0.3775], ["Ga", 0.1667, 0.3333, 0.3775], ["Ga", 0.3333, 0.6667, 0.3775], ["Ga", 0.3333, 0.1667, 0.3775], ["Ga", 0.5, 0.5, 0.3775], ["Ga", 0.6667, 0.8333, 0.3775], ["Ga", 0.5, 0.0, 0.3775], ["Ga", 0.6667, 0.3333, 0.3775], ["Ga", 0.8333, 0.6667, 0.3775], ["Ga", 0.8333, 0.1667, 0.3775], ["N", 0.1667, 0.6667, 0.3638], ["N", 0.3333, 1.0, 0.3638], ["N", 0.1667, 0.1667, 0.3638], ["N", 0.3333, 0.5, 0.3638], ["N", 0.5, 0.8333, 0.3638], ["N", 0.5, 0.3333, 0.3638], ["N", 0.6667, 0.6667, 0.3638], ["N", 0.8333, 1.0, 0.3638], ["N", 0.6667, 0.1667, 0.3638], ["N", 0.8333, 0.5, 0.3638], ["N", 0.0, 0.8333, 0.3638], ["N", 1.0, 0.3333, 0.3638], ["H", 0.3333, 1.0, 0.342], ["H", 0.1667, 0.1667, 0.342], ["H", 0.3333, 0.5, 0.342], ["H", 0.5, 0.8333, 0.342], ["H", 0.6667, 0.6667, 0.342], ["H", 0.6667, 0.1667, 0.342], ["H", 0.8333, 0.5, 0.342], ["H", 0.0, 0.8333, 0.342], ["H", 1.0, 0.3333, 0.342], ["Ga", 0.9973, 0.5052, 0.0001], ["Ga", 0.1654, 0.839, 0.001], ["Ga", 0.9923, 0.9939, 0.0015], ["Ga", 0.1547, 0.326, 0.9984], ["Ga", 0.3277, 0.6654, 0.9965], ["Ga", 0.329, 0.1773, 0.9964], ["Ga", 0.5041, 0.5067, 0.9973], ["Ga", 0.6661, 0.8365, 0.0005], ["Ga", 0.498, 0.0006, 0.006], ["Ga", 0.6635, 0.3386, 0.0004], ["Ga", 0.8343, 0.6664, 0.001], ["Ga", 0.83, 0.1691, 0.0024], ["N", 0.1665, 0.6708, 0.0128], ["N", 0.3353, 0.0109, 0.0126], ["N", 0.1598, 0.1638, 0.0128], ["N", 0.3279, 0.4965, 0.0104], ["N", 0.4944, 0.8307, 0.0133], ["N", 0.4967, 0.337, 0.0126], ["N", 0.669, 0.6723, 0.0141], ["N", 0.8328, 0.005, 0.0148], ["N", 0.6627, 0.1688, 0.0146], ["N", 0.8304, 0.4995, 0.0152], ["N", 0.9987, 0.8352, 0.0161], ["N", 0.9994, 0.3366, 0.0141], ["Ga", 0.1667, 0.6669, 0.0547], ["Ga", 0.3321, 0.0022, 0.0554], ["Ga", 0.1659, 0.1664, 0.0548], ["Ga", 0.3328, 0.4993, 0.0537], ["Ga", 0.499, 0.831, 0.0556], ["Ga", 0.4994, 0.3341, 0.0545], ["Ga", 0.6674, 0.667, 0.0552], ["Ga", 0.8338, 0.0004, 0.056], ["Ga", 0.6672, 0.1685, 0.0564], ["Ga", 0.8334, 0.5004, 0.0559], ["Ga", 0.9992, 0.8331, 0.0564], ["Ga", 0.0012, 0.3346, 0.0555], ["N", 0.0, 0.5, 0.0692], ["N", 0.1667, 0.8333, 0.0692], ["N", 0.0, 0.0, 0.0692], ["N", 0.1667, 0.3333, 0.0692], ["N", 0.3333, 0.6667, 0.0692], ["N", 0.3333, 0.1667, 0.0692], ["N", 0.5, 0.5, 0.0692], ["N", 0.6667, 0.8333, 0.0692], ["N", 0.5, 0.0, 0.0692], ["N", 0.6667, 0.3333, 0.0692], ["N", 0.8333, 0.6667, 0.0692], ["N", 0.8333, 0.1667, 0.0692], ["Ga", 0.0, 0.5, 0.111], ["Ga", 0.1667, 0.8333, 0.111], ["Ga", 0.0, 0.0, 0.111], ["Ga", 0.1667, 0.3333, 0.111], ["Ga", 0.3333, 0.6667, 0.111], ["Ga", 0.3333, 0.1667, 0.111], ["Ga", 0.5, 0.5, 0.111], ["Ga", 0.6667, 0.8333, 0.111], ["Ga", 0.5, 0.0, 0.111], ["Ga", 0.6667, 0.3333, 0.111], ["Ga", 0.8333, 0.6667, 0.111], ["Ga", 0.8333, 0.1667, 0.111], ["N", 0.1667, 0.6667, 0.1246], ["N", 0.3333, 1.0, 0.1246], ["N", 0.1667, 0.1667, 0.1246], ["N", 0.3333, 0.5, 0.1246], ["N", 0.5, 0.8333, 0.1246], ["N", 0.5, 0.3333, 0.1246], ["N", 0.6667, 0.6667, 0.1246], ["N", 0.8333, 1.0, 0.1246], ["N", 0.6667, 0.1667, 0.1246], ["N", 0.8333, 0.5, 0.1246], ["N", 0.0, 0.8333, 0.1246], ["N", 1.0, 0.3333, 0.1246], ["Ga", 0.1667, 0.6667, 0.1665], ["Ga", 0.3333, 1.0, 0.1665], ["Ga", 0.1667, 0.1667, 0.1665], ["Ga", 0.3333, 0.5, 0.1665], ["Ga", 0.5, 0.8333, 0.1665], ["Ga", 0.5, 0.3333, 0.1665], ["Ga", 0.6667, 0.6667, 0.1665], ["Ga", 0.8333, 1.0, 0.1665], ["Ga", 0.6667, 0.1667, 0.1665], ["Ga", 0.8333, 0.5, 0.1665], ["Ga", 0.0, 0.8333, 0.1665], ["Ga", 1.0, 0.3333, 0.1665], ["N", 0.0, 0.5, 0.1801], ["N", 0.1667, 0.8333, 0.1801], ["N", 0.0, 0.0, 0.1801], ["N", 0.1667, 0.3333, 0.1801], ["N", 0.3333, 0.6667, 0.1801], ["N", 0.3333, 0.1667, 0.1801], ["N", 0.5, 0.5, 0.1801], ["N", 0.6667, 0.8333, 0.1801], ["N", 0.5, 0.0, 0.1801], ["N", 0.6667, 0.3333, 0.1801], ["N", 0.8333, 0.6667, 0.1801], ["N", 0.8333, 0.1667, 0.1801], ["Ga", 0.0, 0.5, 0.2219], ["Ga", 0.1667, 0.8333, 0.2219], ["Ga", 0.0, 0.0, 0.2219], ["Ga", 0.1667, 0.3333, 0.2219], ["Ga", 0.3333, 0.6667, 0.2219], ["Ga", 0.3333, 0.1667, 0.2219], ["Ga", 0.5, 0.5, 0.2219], ["Ga", 0.6667, 0.8333, 0.2219], ["Ga", 0.5, 0.0, 0.2219], ["Ga", 0.6667, 0.3333, 0.2219], ["Ga", 0.8333, 0.6667, 0.2219], ["Ga", 0.8333, 0.1667, 0.2219], ["N", 0.1667, 0.6667, 0.2356], ["N", 0.3333, 1.0, 0.2356], ["N", 0.1667, 0.1667, 0.2356], ["N", 0.3333, 0.5, 0.2356], ["N", 0.5, 0.8333, 0.2356], ["N", 0.5, 0.3333, 0.2356], ["N", 0.6667, 0.6667, 0.2356], ["N", 0.8333, 1.0, 0.2356], ["N", 0.6667, 0.1667, 0.2356], ["N", 0.8333, 0.5, 0.2356], ["N", 0.0, 0.8333, 0.2356], ["N", 1.0, 0.3333, 0.2356], ["H", 0.3333, 1.0, 0.2574], ["H", 0.1667, 0.1667, 0.2574], ["H", 0.3333, 0.5, 0.2574], ["H", 0.5, 0.8333, 0.2574], ["H", 0.6667, 0.6667, 0.2574], ["H", 0.6667, 0.1667, 0.2574], ["H", 0.8333, 0.5, 0.2574], ["H", 0.0, 0.8333, 0.2574], ["H", 1.0, 0.3333, 0.2574], ["O", 0.4832, 0.8758, 0.8106], ["O", 0.1539, 0.8548, 0.6346], ["O", 0.7621, 0.6247, 0.8108], ["O", 0.7993, 0.1855, 0.8717], ["O", 0.2625, 0.8757, 0.6891], ["Si", 0.7698, 0.9632, 0.7486], ["O", 0.1679, 0.9173, 0.7706], ["O", 0.2713, 0.6402, 0.9015], ["O", 0.6528, 0.2615, 0.7327], ["Si", 0.0062, 0.9771, 0.8468], ["Si", 0.2381, 0.2898, 0.9384], ["Si", 0.755, 0.2101, 0.7196], ["O", 0.6374, 0.768, 0.8265], ["O", 0.4953, 0.033, 0.8548], ["Si", 0.1259, 0.8599, 0.7039], ["O", 0.4296, 0.3915, 0.6781], ["Si", 0.1462, 0.3976, 0.8393], ["Ga", 0.8254, 0.4851, 0.654], ["Si", 0.1074, 0.7501, 0.7632], ["O", 0.3878, 0.2195, 0.6342], ["O", 0.4583, 0.7771, 0.6954], ["Si", 0.8005, 0.9023, 0.9416], ["O", 0.9758, 0.4723, 0.9618], ["O", 0.5879, 0.4957, 0.9088], ["O", 0.707, 0.8741, 0.6402], ["O", 0.4594, 0.1459, 0.7728], ["O", 0.6756, 0.8869, 0.7763], ["Si", 0.079, 0.1021, 0.6966], ["O", 0.688, 0.8965, 0.9639], ["Si", 0.0763, 0.3764, 0.7158], ["O", 0.7253, 0.6221, 0.7555], ["O", 0.9588, 0.6423, 0.7776], ["O", 0.1739, 0.3945, 0.6373], ["O", 0.7013, 0.8588, 0.7219], ["O", 0.8992, 0.0198, 0.8613], ["Si", 0.1512, 0.5058, 0.6544], ["O", 0.2968, 0.4529, 0.9336], ["O", 0.4883, 0.9846, 0.6432], ["O", 0.8814, 0.6627, 0.6346], ["O", 0.5843, 0.1582, 0.9065], ["O", 0.2526, 0.9597, 0.8925], ["O", 0.1627, 0.1059, 0.8536], ["Si", 0.094, 0.8377, 0.8887], ["O", 0.4905, 0.6139, 0.7351], ["Si", 0.6008, 0.6152, 0.9292], ["Ga", 0.5878, 0.4289, 0.874], ["Si", 0.6131, 0.6138, 0.8189], ["O", 0.0018, 0.499, 0.6419], ["O", 0.7617, 0.1024, 0.7419], ["O", 0.9208, 0.0175, 0.6828], ["O", 0.0801, 0.7461, 0.7293], ["O", 0.7111, 0.4888, 0.6803], ["Si", 0.3957, 0.9128, 0.8331], ["O", 0.7053, 0.3999, 0.7802], ["O", 0.1133, 0.5015, 0.8576], ["O", 0.1211, 0.0002, 0.7144], ["Si", 0.3613, 0.2298, 0.6677], ["Si", 0.2546, 0.2366, 0.8737], ["O", 0.7464, 0.0476, 0.822], ["O", 0.899, 0.6767, 0.9649], ["O", 0.411, 0.2529, 0.8755], ["O", 0.2173, 0.4666, 0.8091], ["Si", 0.5777, 0.2946, 0.7586], ["O", 0.0908, 0.2377, 0.7121], ["O", 0.8507, 0.3167, 0.9178], ["O", 0.7558, 0.7552, 0.9273], ["Si", 0.8578, 0.1272, 0.847], ["Si", 0.3055, 0.0563, 0.7874], ["Ga", 0.0504, 0.0223, 0.7806], ["Si", 0.8591, 0.9949, 0.6508], ["O", 0.9458, 0.9333, 0.9618], ["O", 0.8168, 0.2021, 0.9639], ["O", 0.2193, 0.7077, 0.7737], ["O", 0.6099, 0.6584, 0.6847], ["O", 0.7025, 0.1463, 0.6881], ["O", 0.3208, 0.2456, 0.9605], ["O", 0.1561, 0.4488, 0.7447], ["Si", 0.8256, 0.3512, 0.9514], ["O", 0.9651, 0.9352, 0.6355], ["O", 0.0896, 0.2521, 0.9565], ["O", 0.5896, 0.5305, 0.6353], ["O", 0.9689, 0.9456, 0.8137], ["O", 0.312, 0.9755, 0.8154], ["O", 0.0133, 0.8358, 0.9175], ["Si", 0.5611, 0.7292, 0.7089], ["O", 0.0771, 0.6848, 0.8853], ["O", 0.5073, 0.6858, 0.9202], ["O", 0.5645, 0.5604, 0.9618], ["O", 0.4441, 0.1647, 0.6837], ["Ga", 0.5813, 0.1583, 0.6645], ["O", 0.2315, 0.1503, 0.7884], ["Si", 0.3456, 0.6177, 0.9286], ["O", 0.3204, 0.6776, 0.9582], ["Ga", 0.2025, 0.5401, 0.7771], ["O", 0.2908, 0.7689, 0.8501], ["O", 0.898, 0.1409, 0.6357], ["O", 0.8569, 0.0307, 0.9197], ["Ga", 0.4282, 0.0892, 0.884], ["O", 0.915, 0.3409, 0.7163], ["O", 0.7008, 0.3099, 0.6379], ["Si", 0.792, 0.5718, 0.781], ["Si", 0.1931, 0.6513, 0.8733], ["O", 0.5489, 0.511, 0.8454], ["O", 0.9312, 0.0057, 0.7534], ["O", 0.1969, 0.2146, 0.9073], ["Si", 0.7279, 0.2567, 0.8897], ["O", 0.1439, 0.4842, 0.6882], ["O", 0.0023, 0.847, 0.8629], ["O", 0.1626, 0.891, 0.9645], ["O", 0.6877, 0.3485, 0.9616], ["Ga", 0.3762, 0.8324, 0.6695], ["Si", 0.005, 0.8144, 0.6473], ["Si", 0.5852, 0.5171, 0.6699], ["O", 0.1927, 0.1546, 0.671], ["Ga", 0.9281, 0.199, 0.9341], ["O", 0.7224, 0.3798, 0.8731], ["Si", 0.6377, 0.8948, 0.8092], ["Si", 0.5537, 0.5447, 0.7566], ["O", 0.5005, 0.3813, 0.7486], ["Si", 0.0085, 0.8239, 0.9509], ["O", 0.2832, 0.6644, 0.6436], ["O", 0.9985, 0.2562, 0.8332], ["O", 0.5147, 0.5579, 0.7897], ["O", 0.2482, 0.367, 0.8598], ["O", 0.9957, 0.792, 0.6808]]}, "definitions": "The barrier for holes is the channel's valence edge less the insulator's, and that for electrons is the insulator's conduction edge less the channel's. By our own rule, the glass's valence edge passes over one filled level for every 20 anions, which in oxides usually puts it 0.2 to 0.7 eV under the highest, and with nitrogen can put it further. Its conduction edge passes over up to as many empty levels that are spread over fewer than ten atoms.", "run_times": ["r²SCAN and HSE06 on the channel's crystal (4 atoms): 11 s on 16 vCPUs (Intel Xeon).", "melt, quench and vibrations of the glass with PET-MAD, 6 runs (116 atoms): 928 to 2,333 s each on 4 vCPUs (AMD EPYC, Intel Xeon).", "r²SCAN relaxation of the glass in the DFT code, 6 runs (116 atoms): 116 to 770 s each on 16 vCPUs (AMD EPYC, Intel Xeon).", "levels of the glass in the DFT code, once with HSE06 and twice with dielectric-dependent PBE0, 6 runs (116 atoms): 387 to 1,150 s each on 16 vCPUs (AMD EPYC, Intel Xeon).", "melt and quench of the insulator on the channel with PET-MAD, 10 runs (293 atoms): 918 to 1,964 s each on 16 vCPUs (AMD EPYC, Intel Xeon).", "r²SCAN relaxation of the stack in the DFT code, 10 runs (383 atoms): 296 to 545 s each on 16 vCPUs (AMD EPYC, Intel Xeon)."]}